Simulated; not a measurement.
{"series": "Core levels after adsorption of the hydrogen halides on bare Ir(111)", "what_changes": "the halogen", "about": "These values are gathered from the members' own records, and the series may have further members that aren't given here. A pair of members is compared in the methods that have both. The methods disagree on it if two put it in opposite orders, each by more than any stated margin, and it's otherwise too close to tell if one is within that margin. Signs are counted likewise. A percentage is null where the mean size is within the margin. Agreement between methods doesn't show that they're right.", "quantities": [{"quantity": "shift of the named atom's line from the free molecule's, in eV", "methods_and_checks": ["Plane-wave PAW DFT in VASP 6.6.1, as the difference of total energies with and without a core hole, corrected on a surface for the hole's periodic images. Each functional takes the same structure, which r²SCAN+rVV10 in our DFT code relaxed, mostly from a learned potential's proposal. Each element's binding energies are tied to one measured line, so the functionals' agreement on their size shows little, and it's their changes between members that test them. The runs have a frozen core, and on our test molecules r²SCAN's 2p shifts of Al, Si, P and S were on average 6 to 7% larger than all-electron PySCF's, by up to 0.6 eV, and some metals' were off by as large a share or more. A small shift whose initial- and final-state parts nearly cancel can be off by a larger one. A member with unlike atoms of an element gives the sort that its note names. Unless the quantity names an element, that atom can be of another element from one member to the next, as the one that binds comes first. Outside metals each face has its own zero, its vacuum level, so a change of binding energy between faces includes that of their potentials, and spectra wouldn't show it as it stands. Members can differ in their site and coverage, and their own records have the known errors."], "members": [{"member": "HBr", "note": "3d5/2 of Br in HBr, bonded to H, and to Ir of the surface; counted from free HBr's Br bonded to H", "r²SCAN": -1.33, "RPBE": -1.55, "PBEsol": -1.34}, {"member": "HI", "note": "3d5/2 of I in HI, bonded to H, and to Ir of the surface; counted from free HI's I bonded to H; its sort is unchecked against measurements", "r²SCAN": -1.23, "RPBE": -1.49, "PBEsol": -1.25}], "agreement": {"margin": 0.1, "all methods": {"on_each_member's_sign": {"agree": 2, "disagree": 0}, "on_each_pair's_order": {"agree": 0, "disagree": 0, "too_close_to_tell": 1}}, "RPBE against r²SCAN": {"on_each_member's_sign": {"agree": 2, "disagree": 0}, "on_each_pair's_order": {"agree": 0, "disagree": 0, "too_close_to_tell": 1}, "mean_difference": -0.24, "mean_absolute_difference_as_percent_of_the_mean_size": 18.8, "mean_absolute_difference_in_changes_between_members_as_percent_of_their_mean_size": 40.0}, "PBEsol against r²SCAN": {"on_each_member's_sign": {"agree": 2, "disagree": 0}, "on_each_pair's_order": {"agree": 0, "disagree": 0, "too_close_to_tell": 1}, "mean_difference": -0.015, "mean_absolute_difference_as_percent_of_the_mean_size": 1.2, "mean_absolute_difference_in_changes_between_members_as_percent_of_their_mean_size": 10.0}}}, {"quantity": "shift from the substrate's own line, of a surface atom that the species has changed, in eV", "methods_and_checks": ["Plane-wave PAW DFT in VASP 6.6.1, as the difference of total energies with and without a core hole, corrected on a surface for the hole's periodic images. Each functional takes the same structure, which r²SCAN+rVV10 in our DFT code relaxed, mostly from a learned potential's proposal. Each element's binding energies are tied to one measured line, so the functionals' agreement on their size shows little, and it's their changes between members that test them. The runs have a frozen core, and on our test molecules r²SCAN's 2p shifts of Al, Si, P and S were on average 6 to 7% larger than all-electron PySCF's, by up to 0.6 eV, and some metals' were off by as large a share or more. A small shift whose initial- and final-state parts nearly cancel can be off by a larger one. A member with unlike atoms of an element gives the sort that its note names. Unless the quantity names an element, that atom can be of another element from one member to the next, as the one that binds comes first. Outside metals each face has its own zero, its vacuum level, so a change of binding energy between faces includes that of their potentials, and spectra wouldn't show it as it stands. Members can differ in their site and coverage, and their own records have the known errors."], "members": [{"member": "HBr", "note": "4f7/2 of surface Ir bonded to 9 Ir, and to Br of the species", "r²SCAN": -0.28, "RPBE": -0.29, "PBEsol": -0.27}, {"member": "HI", "note": "4f7/2 of surface Ir bonded to 9 Ir, and to I of the species; its sort is unchecked against measurements", "r²SCAN": -0.23, "RPBE": -0.24, "PBEsol": -0.23}], "agreement": {"margin": 0.1, "all methods": {"on_each_member's_sign": {"agree": 2, "disagree": 0}, "on_each_pair's_order": {"agree": 0, "disagree": 0, "too_close_to_tell": 1}}, "RPBE against r²SCAN": {"on_each_member's_sign": {"agree": 2, "disagree": 0}, "on_each_pair's_order": {"agree": 0, "disagree": 0, "too_close_to_tell": 1}, "mean_difference": -0.01, "mean_absolute_difference_as_percent_of_the_mean_size": 3.9, "mean_absolute_difference_in_changes_between_members_as_percent_of_their_mean_size": null}, "PBEsol against r²SCAN": {"on_each_member's_sign": {"agree": 2, "disagree": 0}, "on_each_pair's_order": {"agree": 0, "disagree": 0, "too_close_to_tell": 1}, "mean_difference": 0.005, "mean_absolute_difference_as_percent_of_the_mean_size": 2.0, "mean_absolute_difference_in_changes_between_members_as_percent_of_their_mean_size": null}}}]}